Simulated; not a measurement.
{"formula": "Ag4ZnAl3", "space_group": "I4/mmm", "property": "relaxed structure and formation energy", "method": {"name": "r²SCAN", "program": "dft", "known_error": "On alloys and other crystals with few anions or none in our tests, it missed measured formation enthalpies by 0.05 eV per atom and volumes by 1.5% on average. Its competing phases and elements may have used any of our builds. Put on one zero, their energies agreed within 0.13 meV per atom in nine of ten, but about one magnetic run in fifty ended in another state."}, "notes": ["The hull is built from a list of measured and predicted phases of these elements, in the same method. Most of those were relaxed by a learned potential and then loosely by DFT, which in a few left the potential's cell as it was.", "In our tests the cohesive energies of 22 transition metals missed by 0.4 eV per atom on average, and a compound carries its elements' errors in proportion.", "The states at the Fermi level are averaged over about 0.1 eV.", "A label such as Al1 counts that element's sites, in the structure's order.", "The formation energy is relative to fcc Ag, hcp Zn and fcc Al.", "Our list of phases has no other structure of this formula, so none was compared."], "structure": {"cell": {"a": 4.05, "c": 15.737}, "sites": [["Ag", "8g", 0, 0.5, 0.1248], ["Zn", "2a", 0, 0, 0], ["Al", "2b", 0, 0, 0.5], ["Al", "4e", 0, 0, 0.2497]], "relaxed_in": "r²SCAN", "before_relaxation": {"source": "a calculated one from the Alexandria database", "space_group": "C2/m", "cell": {"a": 6.082, "b": 5.894, "c": 7.907, "beta": 109.5}, "sites": [["Ag", "8j", 0.1279, 0.25, 0.7504], ["Zn", "2a", 0, 0, 0], ["Al", "2b", 0, 0.5, 0], ["Al", "4i", 0.2492, 0, 0.4995]]}}, "values": {"formation_energy_eV_per_atom": 0.01, "energy_above_hull_meV_per_atom": 57, "cohesive_energy_eV_per_atom": 2.96, "band_gap_eV": 0.0, "states_at_fermi_level_per_eV_per_atom": 0.29, "unenhanced_sommerfeld_coefficient_mJ_per_K2_per_mol_of_atoms": 0.68, "density_g_per_cm3": 7.43, "volume_Å3_per_atom": 16.13, "magnetic_order": "none", "dimensions_of_bonding": 3, "is_polar": false, "nearest_neighbours_Å": {"Ag–Al": 2.82, "Ag–Zn": 2.82}, "neighbours": {"Ag": "2 Zn at 2.82 Å, 6 Al (4 at 2.82 and 2 at 2.83 Å) and 4 Ag at 2.86 Å [cuboctahedron]", "Zn": "8 Ag at 2.82 Å and 4 Al at 2.86 Å [cuboctahedron]", "Al1": "8 Ag at 2.82 Å and 4 Zn at 2.86 Å [cuboctahedron]", "Al2": "8 Ag (4 at 2.82 and 4 at 2.83 Å) and 4 Al at 2.86 Å [cuboctahedron]"}, "lowest_mixture_of_other_formulas": [{"formula": "AgAl", "space_group": "Pmmn", "share_of_atoms": 0.688, "formation_energy_eV_per_atom": -0.043, "structure_is_from": "Alexandria"}, {"formula": "AgZn2", "space_group": "Fd-3m", "share_of_atoms": 0.188, "formation_energy_eV_per_atom": -0.048, "structure_is_by_analogy": true}, {"formula": "Ag3Al", "space_group": "R3", "share_of_atoms": 0.125, "formation_energy_eV_per_atom": -0.064, "structure_is_from": "the Materials Project"}], "energy_above_that_mixture_meV_per_atom": 57}, "notes_on_the_results": {"notes": ["DFT reaches this structure both by itself and after a learned potential has taken the relaxation's first steps. No distortion of lower symmetry was looked for, except any that an order of spins or orbitals brings, so the crystal may be unstable against one.", "The crystal's relaxation began in space group C2/m with 8 atoms in the primitive cell, and ended within 0.03 Å of the higher symmetry of space group I4/mmm.", "No lower state came from starting with parallel spins."]}, "run_times": {"relaxation_and_ground_state": ["The learned potential PET-MAD, first guess at the structure, which DFT may not use (8 atoms): 25 s on 4 vCPUs (Intel Xeon).", "r²SCAN single point, 5 runs (8 atoms): from 9 s (72 k-points, spin-polarised) to 15 s (243 k-points, spin-polarised, light settings) on 4 vCPUs (AMD EPYC), summing to 57 s.", "r²SCAN relaxation, 4 runs (8 atoms): from 14 s (324 k-points, 9 steps) to 22 s (810 k-points, 6 steps) on 16 vCPUs (AMD EPYC), summing to 66 s.", "r²SCAN relaxation (8 atoms, 120 k-points, 5 steps): 15 s on 4 vCPUs (AMD EPYC).", "r²SCAN single point with band energies (8 atoms, 392 k-points, bands at 496 k-points): 13 s on 16 vCPUs (AMD EPYC).", "Together these used 28 vCPU-minutes."]}}